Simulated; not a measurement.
{"formula": "C14H8Br2O2", "space_group": "P2_12_12", "property": "refractive index and optical absorption", "method": {"name": "r²SCAN+rVV10 by independent particles, moved to HSE06's gap, without excitons, local fields, phonons or spin–orbit coupling", "program": "dft", "known_error": "In our tests on three crystals of molecules or rare-gas atoms the refractive index was 6 to 9% too high, partly because their relaxed cells are denser than the measured ones."}, "notes": ["Local fields, which are strong in a molecule or a molecular ion, would lower the index most along its bonds, and can halve the birefringence, though they hardly changed a carbonate's.", "The onsets rest on HSE06's gap, which is too narrow in such crystals, and leave out excitons, which lower a real edge and so take back much of that error, or reverse it. In our two tests, that gap lay 0.3 and 0.4 eV above the measured edge of absorption.", "Coordinates of k are in the reciprocal axes of the conventional cell.", "The remaining notes are on the crystal's structure and ground state.", "In a crystal of molecules, the gap in r²SCAN+rVV10 was typically 35 to 45% narrower than by G₀W₀ in our tests."], "values": {"refractive_index_at_long_wavelengths": 1.88, "electronic_permittivity": 3.53, "refractive_index_at_589_nm": 1.95, "refractive_index_at_589_nm_by_polarisation": {"along a": 2.0, "along b": 2.1, "along c": 1.71}, "birefringence_at_long_wavelengths": 0.345, "birefringence_at_589_nm": 0.394, "abbe_number": 17, "onset_of_direct_absorption_at_1_per_μm_eV": 3.65, "onset_above_band_gap_eV": 0.12, "onset_of_direct_absorption_at_10_per_μm_eV": 3.99, "direct_absorption_at_589_nm_per_μm": 0, "efficiency_of_an_ideal_solar_cell_0.5_μm_thick_by_direct_absorption_percent": 0.7}, "structure": {"cell": {"a": 5.82, "b": 26.163, "c": 3.833}, "sites": [["C", "4c", 0.006, 0.12, 0.4877], ["C", "4c", 0.0504, 0.9728, 0.4033], ["C", "4c", 0.0713, 0.6033, 0.187], ["C", "4c", 0.087, 0.0701, 0.5357], ["C", "4c", 0.1349, 0.1615, 0.5971], ["C", "4c", 0.1536, 0.6523, 0.2451], ["C", "4c", 0.2028, 0.5622, 0.2964], ["H", "4c", 0.0905, 0.4033, 0.056], ["H", "4c", 0.0733, 0.2001, 0.5582], ["H", "4c", 0.1581, 0.8739, 0.3606], ["H", "4c", 0.1412, 0.5239, 0.2484], ["O", "4c", 0.2338, 0.9674, 0.2523], ["Br", "4c", 0.0303, 0.2917, 0.0995]], "relaxed_in": "r²SCAN+rVV10", "starting_structure": "a measured one from the Crystallography Open Database"}, "ground_state": {"method": "r²SCAN+rVV10", "program": "dft", "energy_above_hull_meV_per_atom": 268, "magnetic_order": "none"}, "notes_on_the_results": {"notes": ["Every transition is moved up by 1.19 eV, which makes the least direct gap 3.52 eV, as in HSE06. That is also its band gap.", "The transition across r²SCAN+rVV10's least direct gap, at the zone-boundary point k = (0.5, 0, 0), is weak: its Kane energy 2|p|²/m is 0.02 eV, as a mean over polarisations (0.00 along a, 0.00 along b and 0.05 along c). Several states lie at each end, and the Kane energy is summed over those at one end. The first transition at that point whose mean Kane energy is 1 eV or more lies 0.47 eV higher.", "Some polarisation reaches 1 per μm at 3.53 eV, and at 4.02 eV all of them do, a spread of 0.49 eV. By axis, it is first reached at 3.95 eV along a, 3.94 eV along b and 3.53 eV along c. In between, the strongest absorption falls back to 0.98 per μm, at 3.93 eV.", "Up to 11 eV, the mean ε₂, smoothed by 0.1 eV, has 5 peaks, of which the lowest in energy and the most prominent are 3.7 at 4.3 eV, 3.2 at 6.4 eV, 2.6 at 7.8 eV and 2.9 at 9.7 eV.", "The remaining notes are on the crystal's structure and ground state.", "Its volume ends 7% smaller than in the measured structure from which it began. The calculation leaves out thermal and zero-point expansion."]}, "run_times": {"this_property": ["HSE06 single point with band energies (52 atoms, 24 k-points, bands at 4 k-points): 55 s on 32 vCPUs (Intel Xeon).", "r²SCAN+rVV10 single point with independent-particle optics (52 atoms, 32 k-points, 16-point k-mesh for the optics, 225 bands, k·p interpolation between the k-points): 52 s on 16 vCPUs (Intel Xeon).", "r²SCAN+rVV10 single point with independent-particle optics (52 atoms, 32 k-points, 1 k-point for the optics, 70 empty bands): 54 s on 16 vCPUs (Intel Xeon).", "Together these used 58 vCPU-minutes."]}}